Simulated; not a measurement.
{"formula": "LiCrGeTe3", "space_group": "P2_1/m", "property": "refractive index and optical absorption", "method": {"name": "r²SCAN+rVV10 by independent particles, moved to HSE06's gap, without excitons, local fields, phonons or spin–orbit coupling", "program": "dft", "known_error": "We have no test on magnets, and in our tests on 54 other crystals with direct gaps over 1.2 eV, it missed the refractive index measured below the gap by 3% on average."}, "notes": ["In a magnet one shift for all transitions is crude, and those within an ion's own shell, which colour many such crystals, are missing. Local fields would lower the index and the absorption most for light polarised perpendicular to its layers. In our tests on four layered semiconductors, that index less the one within the layers was 0.2 to 0.6 too high, so a large birefringence may be half the real one, and a small one many times too small or of the wrong sign. If p, d or f levels of Te form a band edge, spin–orbit coupling mixes them, which can brighten a weak or forbidden transition, though not one that parity forbids, and can shrink the spread between polarisations.", "Spin–orbit coupling, which is left out, narrows the band gap by an estimated 0.14 eV, and may move the onsets by as much.", "HSE06 can open a false gap in a magnetic chalcogenide, pnictide or intermetallic compound of V, Cr, Fe, Co or Ni that is really a metal, or make a real gap far too wide: in one of our tests three times the measured one.", "The onsets share the error of HSE06's gap. In our tests on 44 magnetic insulators of 3d metals, HSE06 missed the measured gap, mostly an edge of absorption, by 0.7 eV on average, and was usually too wide.", "The remaining notes are on the crystal's structure and ground state.", "Without a U, the gap in r²SCAN+rVV10 of a compound with moments on an open d shell can be several times too narrow.", "With spin–orbit coupling a gap in r²SCAN+rVV10 is usually too narrow, so it needn't be nearer the real one than the gap without.", "r²SCAN+rVV10 can choose the wrong magnetic order, or give one to a crystal that really has none."], "caution": "The crystal's structure or ground state is in some doubt; see the notes after the results.", "structure": {"cell": {"a": 6.601, "b": 4.03, "c": 11.5, "beta": 99.3}, "sites": [["Li", "2e", 0.0362, 0.25, 0.1496], ["Cr", "2e", 0.5406, 0.25, 0.1539], ["Ge", "2e", 0.3852, 0.25, 0.5525], ["Te", "2e", 0.2607, 0.25, 0.9475], ["Te", "2e", 0.6688, 0.25, 0.7502], ["Te", "2e", 0.8315, 0.25, 0.3608]], "relaxed_in": "r²SCAN+rVV10", "starting_structure": "a calculated one from the Open Quantum Materials Database"}, "values": {"refractive_index_at_long_wavelengths": 3.75, "electronic_permittivity": 14.1, "refractive_index_at_589_nm": 4.22, "refractive_index_at_589_nm_by_polarisation": {"along b": 4.69, "at 26° from a": 3.91, "at 17° from c": 4.18}, "birefringence_at_long_wavelengths": 0.748, "birefringence_at_589_nm": 0.78, "abbe_number": null, "onset_of_direct_absorption_at_1_per_μm_eV": 1.17, "onset_above_band_gap_eV": 0.41, "onset_of_direct_absorption_at_10_per_μm_eV": 1.44, "direct_absorption_at_589_nm_per_μm": 38, "efficiency_of_an_ideal_solar_cell_0.5_μm_thick_by_direct_absorption_percent": 18.4}, "ground_state": {"method": "r²SCAN+rVV10", "program": "dft", "energy_above_hull_meV_per_atom": 39, "magnetic_order": "antiferromagnetic"}, "notes_on_the_results": {"notes": ["Every transition is moved up by 0.26 eV, which makes the least direct gap 0.96 eV, as in HSE06. The band gap in HSE06 is 0.75 eV, and without phonons nothing is absorbed between the two.", "The transition across r²SCAN+rVV10's least direct gap is forbidden or nearly so: its Kane energy 2|p|²/m is under 0.01 eV. The first transition at that point whose mean Kane energy is 1 eV or more lies 0.89 eV higher.", "Some polarisation reaches 1 per μm at 1.09 eV, and at 1.26 eV all of them do, a spread of 0.17 eV. The first polarisation lies at 34° from a and the last at 48° from a, 81° apart.", "Up to 8 eV, the mean ε₂, smoothed by 0.1 eV, has a peak of 15 at 3.4 eV.", "Light of 589 nm lies above the direct gap, so the index there is the real part of a complex one, which we haven't tested and which can change fast with the wavelength. The mean index doesn't rise from 656 nm to 486, where it is 4.26 and 3.94, so it has no Abbe number.", "Sunlight (AM1.5G) offers 57.6 mA/cm² above the band gap of 0.75 eV, of which a film 500 nm thick on a mirror, with no reflection at its front, absorbs 43.0 by direct transitions. With only the radiative loss of a perfect absorber with that gap, a film's efficiency would be 18.4%.", "The remaining notes are on the crystal's structure and ground state.", "The ground state's band edges weren't searched for again with spin–orbit coupling, so its gap with that may be too wide."]}, "run_times": {"this_property": ["HSE06 single point with band energies, 2 runs (24 atoms, 18 k-points, bands at 9 k-points, spin-polarised): 2.3 to 2.5 min each on 32 vCPUs (Intel Xeon).", "PBEsol+U single point, 6 runs (24 atoms, 4 k-points, spin-polarised): 9 to 21 s each on 4 vCPUs, summing to 93 s.", "PBEsol+U search for the lowest filling of the orbitals (24 atoms, 4 k-points, spin-polarised, light settings): 12 s on 4 vCPUs (Intel Xeon).", "r²SCAN+rVV10 single point with independent-particle optics (24 atoms, 70 k-points, 288 bands, k·p interpolation between the k-points, spin-polarised): 3.3 min on 16 vCPUs (Intel Xeon).", "r²SCAN+rVV10 single point with independent-particle optics (24 atoms, 70 k-points, 1 k-point for the optics, 56 empty bands, spin-polarised): 82 s on 16 vCPUs (Intel Xeon).", "Together these used 3.9 vCPU-hours."]}}